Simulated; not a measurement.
{"material": "Ba3Sn5", "space_group": "Cmcm (63)", "method": "Plane-wave PAW DFT in our DFT code, on a perfect, fully ordered crystal, which may really be disordered, or stable only at another pressure or temperature. The main method, r²SCAN, relaxed it at 0 K within its space group, and searched its primitive cell for a lower electronic or magnetic state. Its Fermi surface is in r²SCAN, PBEsol, LAK (the meta-GGA of Lebeda, Aschebrock and Kümmel), HSE06 and r²SCAN with spin–orbit coupling, all from that structure and any moments, with no further search. Spin–orbit coupling is left out unless it's named. The interpolated bands were cut into sheets at a row of energies, for a thermal mean at 295 K, and Chambers's formula was summed over the electrons' semiclassical orbits on them, without magnetic breakdown. Except in any section on phonons, the scattering isn't calculated. Every state is assumed to have either the same mean free path λ or the same relaxation time, whose size then cancels from the weak-field Hall coefficient. In r²SCAN with spin–orbit coupling the sheets are the program's coarser ones, since the run with the usual ones failed. The Hall tensors for assumed scattering in r²SCAN with spin–orbit coupling, at 295 K, and any bands' parts of them, come instead from further runs, in which our own code summed the weak-field limit of Chambers's formula over the sheets' triangles, with no orbits. Those sheets were cut at the usual accuracy, though in r²SCAN with spin–orbit coupling without the program's optional refinement.", "definitions": "The Hall tensor R is that of E = (R B) × J, and is negative for electrons. Its mean is a third of its trace. The Hall density is 1/|eR|, from that mean, and counts the carriers only for a single round pocket. ρλ is the resistivity times an equal path, and its mean is that of the mean conductivity. The Hall mobility is the size of the mean R over the mean resistivity, so in an anisotropic metal it mixes directions. It's left out where the anisotropy is extreme, or puts it above the mobility for every choice of axes. The ballistic conductance is per area of the named plane. x lies along a, y in the plane of a and b, and z at right angles to both.", "tests": "Our tests, as shares of a Hall tensor's largest component (or of 0.5e-10 m³/C, if that is more), for assumed scattering: in the main method, finer meshes and sheets moved about 4,000 metals' tensors at 0 K by a median 0.3%, about one in 100 by over 10%, and the worst by 56%. Our own sum over the triangles stands in for the orbits where the usual sheets failed, where ρλ differs over tenfold between directions, or where the tensors at 0 and 295 K lie very far apart. In PBEsol, VASP with BoltzTraP2 repeated 131 cells of up to 8 atoms within a median 2.5% for equal paths and 5% for equal times, though a tenth were over about 20% off, and the worst 73%. The finer settings moved the mean transverse magnetoresistance at 100 T nm by a median 0.3% of itself and up to 20%, where it's over 0.001%. HSE06's k-mesh is twice as coarse as the others', and neither it nor the phonons' meshes were tested.", "lab_check": "Our Hall coefficients missed their lab check, which was fixed beforehand for equal paths. In 15 nonmagnetic compounds at room temperature, two of them silicides and none an aluminide, the main method's differed from the measured ones by a median 59%, with one sign wrong, and 5 of 14 elements' signs were wrong too. For equal times the compounds' differed by 57%, with no sign wrong. With the phonons' own scattering they differed by 39%, with no sign wrong, in the 14 that gave a value. Most of the measurements are of films or were read off figures, and three doubtful ones were left out. Other studies of three of our worst misses, which we looked for only afterwards, differ from those used by up to tenfold and lie nearer to ours, so these figures may overstate our errors up to twofold.", "series": ["The Ba–Sn system: Hall coefficients", "Crystals in Cmcm with 2+4+4 Sn and 2+4 X in the primitive cell: Hall coefficients", "Crystals in Cmcm with 2+4 Ba and 2+4+4 X in the primitive cell: Hall coefficients"], "doubts": ["Some of these results are doubtful; see the notes after them."], "with_the_phonons'_scattering": "Its phonons weren't calculated, so its stability is unchecked too.", "Hall_coefficient_at_295_K_for_assumed_scattering_1e-10_m3_C": {"r²SCAN": {"equal_mean_free_paths": {"field along a": 3.59, "field along b": 8.81, "field along c": -2.13, "mean": 3.43}, "equal_relaxation_times": {"field along a": 9.11, "field along b": 11.9, "field along c": -4.58, "mean": 5.47}}, "PBEsol": {"equal_mean_free_paths": {"field along a": 4.18, "field along b": 8.93, "field along c": -3.12, "mean": 3.33}, "equal_relaxation_times": {"field along a": 10.4, "field along b": 14.7, "field along c": -2.79, "mean": 7.45}}, "LAK": {"equal_mean_free_paths": {"field along a": 3.54, "field along b": 8.99, "field along c": -1.52, "mean": 3.67}, "equal_relaxation_times": {"field along a": 10.2, "field along b": 12.8, "field along c": -3.15, "mean": 6.63}}, "HSE06": {"equal_mean_free_paths": {"field along a": 2.94, "field along b": 9.51, "field along c": -1.68, "mean": 3.59}, "equal_relaxation_times": {"field along a": 8.89, "field along b": 12.8, "field along c": -3.95, "mean": 5.91}}, "r²SCAN with spin–orbit coupling": {"equal_mean_free_paths": {"field along a": 3.1, "field along b": 10.7, "field along c": -1.51, "mean": 4.11}, "equal_relaxation_times": {"field along a": 10.4, "field along b": 16.0, "field along c": -2.49, "mean": 7.96}}}, "its_mean_for_equal_paths": {"sign": "All 5 methods with a value have it positive, though they share that assumption.", "range_across_methods_1e-10_m3_C": 0.78, "as_percent_of_their_mean_size": 22.0}, "from_that_mean": {"r²SCAN": {"sign": "as of holes", "Hall_density_1e22_per_cm3": 1.82, "Hall_density_per_atom": 0.649, "Hall_mobility_for_each_nm_of_path_cm2_V_s": 0.847}, "PBEsol": {"sign": "as of holes", "Hall_density_1e22_per_cm3": 1.88, "Hall_density_per_atom": 0.668, "Hall_mobility_for_each_nm_of_path_cm2_V_s": 0.847}, "LAK": {"sign": "as of holes", "Hall_density_1e22_per_cm3": 1.7, "Hall_density_per_atom": 0.606, "Hall_mobility_for_each_nm_of_path_cm2_V_s": 0.903}, "HSE06": {"sign": "as of holes", "Hall_density_1e22_per_cm3": 1.74, "Hall_density_per_atom": 0.619, "Hall_mobility_for_each_nm_of_path_cm2_V_s": 0.892}, "r²SCAN with spin–orbit coupling": {"sign": "as of holes", "Hall_density_1e22_per_cm3": 1.52, "Hall_density_per_atom": 0.541, "Hall_mobility_for_each_nm_of_path_cm2_V_s": 0.968}}, "by_band_in_r²SCAN_for_equal_paths": {"about": "The bands near the Fermi level, upwards in energy, but for those with next to no part. Two that a screw axis sticks together on a face of the zone count as one.", "bands": [{"percent_of_the_conductivity": 45.3, "part_of_the_mean_Hall_coefficient_1e-10_m3_C": 14.5}, {"percent_of_the_conductivity": 54.7, "part_of_the_mean_Hall_coefficient_1e-10_m3_C": -11.1}]}, "magnetoresistance": {"about": "The rise of the resistivity in a field, in % and to no finer than 0.001, for equal paths. It depends only on the field times the path. A mean is over fields and currents along x, y and z. These values have no lab check.", "transverse_mean": {"r²SCAN": {"100 T nm": 2.8, "1000 T nm": 77.0}, "PBEsol": {"100 T nm": 3.2, "1000 T nm": 77.0}, "LAK": {"100 T nm": 2.9, "1000 T nm": 77.0}, "HSE06": {"100 T nm": 2.8, "1000 T nm": 76.0}, "r²SCAN with spin–orbit coupling": {"100 T nm": 3.2, "1000 T nm": 86.0}}, "longitudinal_mean": {"r²SCAN": {"100 T nm": 1.5, "1000 T nm": 28.0}, "PBEsol": {"100 T nm": 2.0, "1000 T nm": 30.0}, "LAK": {"100 T nm": 1.6, "1000 T nm": 28.0}, "HSE06": {"100 T nm": 1.5, "1000 T nm": 27.0}, "r²SCAN with spin–orbit coupling": {"100 T nm": 1.3, "1000 T nm": 25.0}}, "in_r²SCAN_at_100_T_nm": {"field along x": {"current along x": 1.8, "current along y": 2.2, "current along z": 3.7}, "field along y": {"current along x": 1.8, "current along y": 1.2, "current along z": 4.3}, "field along z": {"current along x": 2.8, "current along y": 2.1, "current along z": 1.6}}}, "Fermi_surface": {"r²SCAN": {"rho_lambda_1e-16_ohm_m2": {"along a": 49.9, "along b": 38.4, "along c": 35.6, "mean": 40.4}, "mean_speed_1e5_m_s": 3.68, "ballistic_conductance_1e15_S_m2": {"(001)": 0.2, "(100)": 0.161, "(010)": 0.188, "(110)": 0.183, "(101)": 0.182, "(011)": 0.197, "(111)": 0.185}}, "PBEsol": {"rho_lambda_1e-16_ohm_m2": {"along a": 49.8, "along b": 36.3, "along c": 34.7, "mean": 39.3}, "mean_speed_1e5_m_s": 3.57, "ballistic_conductance_1e15_S_m2": {"(001)": 0.206, "(100)": 0.164, "(010)": 0.196, "(110)": 0.19, "(101)": 0.185, "(011)": 0.205, "(111)": 0.191}}, "LAK": {"rho_lambda_1e-16_ohm_m2": {"along a": 50.5, "along b": 38.4, "along c": 35.7, "mean": 40.6}, "mean_speed_1e5_m_s": 3.72, "ballistic_conductance_1e15_S_m2": {"(001)": 0.199, "(100)": 0.16, "(010)": 0.188, "(110)": 0.181, "(101)": 0.182, "(011)": 0.197, "(111)": 0.185}}, "HSE06": {"rho_lambda_1e-16_ohm_m2": {"along a": 49.7, "along b": 38.1, "along c": 35.5, "mean": 40.2}, "mean_speed_1e5_m_s": 4.13, "ballistic_conductance_1e15_S_m2": {"(001)": 0.201, "(100)": 0.162, "(010)": 0.189, "(110)": 0.184, "(101)": 0.183, "(011)": 0.198, "(111)": 0.186}}, "r²SCAN with spin–orbit coupling": {"rho_lambda_1e-16_ohm_m2": {"along a": 51.0, "along b": 38.9, "along c": 39.4, "mean": 42.4}, "mean_speed_1e5_m_s": 3.49, "ballistic_conductance_1e15_S_m2": {"(001)": 0.184, "(100)": 0.155, "(010)": 0.182, "(110)": 0.178, "(101)": 0.171, "(011)": 0.188, "(111)": 0.178}}}, "at_0_K": {"Hall_coefficient_1e-10_m3_C": {"r²SCAN": {"equal_mean_free_paths": {"field along a": 3.66, "field along b": 8.86, "field along c": -1.25, "mean": 3.76}, "equal_relaxation_times": {"field along a": 8.87, "field along b": 11.5, "field along c": -4.78, "mean": 5.2}}, "LAK": {"equal_mean_free_paths": {"field along a": 3.4, "field along b": 8.91, "field along c": -0.749, "mean": 3.85}, "equal_relaxation_times": {"field along a": 9.61, "field along b": 11.5, "field along c": -3.56, "mean": 5.85}}, "HSE06": {"equal_mean_free_paths": {"field along a": 3.1, "field along b": 9.45, "field along c": -0.881, "mean": 3.89}, "equal_relaxation_times": {"field along a": 8.41, "field along b": 13.1, "field along c": -4.02, "mean": 5.84}}, "r²SCAN with spin–orbit coupling": {"equal_mean_free_paths": {"field along a": 3.01, "field along b": 9.44, "field along c": -0.512, "mean": 3.98}, "equal_relaxation_times": {"field along a": 10.2, "field along b": 15.8, "field along c": -2.6, "mean": 7.79}}}, "largest_change_of_a_component_with_finer_meshes_and_sheets_in_r²SCAN": {"equal_mean_free_paths": {"1e-10_m3_C": 0.025, "percent_of_the_largest_component": 0.3}, "equal_relaxation_times": {"1e-10_m3_C": 0.059, "percent_of_the_largest_component": 0.5}}}, "copper_calculated_likewise": {"Hall_coefficient_at_295_K_1e-10_m3_C": {"with_the_phonons'_scattering": {"r²SCAN": -0.399, "PBEsol": -0.389, "RPBE": -0.477}, "equal_mean_free_paths": {"r²SCAN": -0.357, "PBEsol": -0.358, "LAK": -0.35, "HSE06": -0.375}, "equal_relaxation_times": {"r²SCAN": -0.452, "PBEsol": -0.453, "LAK": -0.444, "HSE06": -0.472}}, "transverse_magnetoresistance_at_100_T_nm_percent": {"r²SCAN": 0.027, "PBEsol": 0.027, "LAK": 0.027, "HSE06": 0.028}}, "structure_in_r²SCAN": {"conventional_cell": {"lengths_A": [11.1207, 9.1209, 11.2326], "angles_deg": [90.0, 90.0, 90.0]}, "primitive_vectors_A": [[5.5604, -4.5605, 0.0], [5.5604, 4.5605, 0.0], [0.0, 0.0, 11.2326]], "fractional_sites": [["Ba", 0.8494, 0.1506, 0.25], ["Ba", 0.1506, 0.8494, 0.75], ["Ba", 0.2943, 0.2943, 0.0], ["Ba", 0.7057, 0.7057, 0.5], ["Ba", 0.7057, 0.7057, 0.0], ["Ba", 0.2943, 0.2943, 0.5], ["Sn", 0.4462, 0.5538, 0.25], ["Sn", 0.5538, 0.4462, 0.75], ["Sn", 0.8056, 0.1944, 0.5617], ["Sn", 0.1944, 0.8056, 0.0617], ["Sn", 0.8056, 0.1944, 0.9383], ["Sn", 0.1944, 0.8056, 0.4383], ["Sn", 0.403, 0.9779, 0.25], ["Sn", 0.597, 0.0221, 0.75], ["Sn", 0.0221, 0.597, 0.25], ["Sn", 0.9779, 0.403, 0.75]]}, "notes_on_the_results": {"doubts": ["In HSE06 the program warned of a possible lower state, with a gap or unpaired spins, though true metals can get that warning too. None was searched for.", "In r²SCAN its bands' parts of the mean Hall coefficient for equal paths nearly cancel, so unequal scattering could change even its sign."]}, "run_times": ["r²SCAN relaxation of the crystal, with a search for lower electronic states, in our DFT code (16 atoms): 254 s on 32 vCPUs (AMD EPYC).", "r²SCAN Fermi sheets at 295 K, with their orbits in a magnetic field, in our DFT code (16 atoms): 157 s on 16 vCPUs (AMD EPYC).", "r²SCAN Fermi sheets at 0 K, with their orbits in a magnetic field, in our DFT code, 2 runs (16 atoms): 50 to 106 s each on 16 vCPUs (AMD EPYC).", "PBEsol Fermi sheets at 295 K, with their orbits in a magnetic field, in our DFT code (16 atoms): 288 s on 16 vCPUs (Intel Xeon).", "LAK Fermi sheets at 295 K, with their orbits in a magnetic field, in our DFT code (16 atoms): 219 s on 16 vCPUs (Intel Xeon).", "LAK Fermi sheets at 0 K, with their orbits in a magnetic field, in our DFT code (16 atoms): 109 s on 16 vCPUs (AMD EPYC).", "HSE06 Fermi sheets at 295 K, with their orbits in a magnetic field, in our DFT code (16 atoms): 253 s on 16 vCPUs (AMD EPYC).", "HSE06 Fermi sheets at 0 K, with their orbits in a magnetic field, in our DFT code (16 atoms): 133 s on 16 vCPUs (Intel Xeon).", "r²SCAN with spin–orbit coupling Fermi sheets at 295 K, with their orbits in a magnetic field, in our DFT code, in which at least one calculation stopped for want of memory: 604 s on 16 vCPUs (Intel Xeon).", "r²SCAN with spin–orbit coupling Fermi sheets at 295 K, with their orbits in a magnetic field, in our DFT code (16 atoms): 156 s on 16 vCPUs (Intel Xeon).", "r²SCAN with spin–orbit coupling Fermi sheets at 0 K, with their orbits in a magnetic field, in our DFT code (16 atoms): 518 s on 16 vCPUs (Intel Xeon).", "r²SCAN with spin–orbit coupling Fermi sheets at 295 K, for the sum over their triangles, in our DFT code (16 atoms): 392 s on 16 vCPUs (Intel Xeon)."]}